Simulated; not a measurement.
{"formula": "BaHfN2", "space_group": "P4/nmm", "property": "self-trapping of a carrier as a small polaron", "of": {"carrier": "electron"}, "method": {"name": "r²SCAN supercell at one k-point, searched from several distortions in PBEsol, with the carrier's self-interaction avoided by taking its energy from an orbital of the distorted, neutral cell and its forces from a run with a twentieth of it", "program": "VASP 6.6.1, with our DFT code for the permittivities", "known_error": "In 34 cases in oxides and halides, of which only three were free holes, it agreed with measurement on whether a carrier traps itself."}, "notes": ["A starting distortion around a single atom was calculated for Ba and Hf, and for no other element.", "The values leave out spin–orbit coupling.", "The remaining notes are on the crystal's structure and ground state.", "The gap in r²SCAN is typically 20 to 30% too narrow, by our tests."], "values": {"trapping_energy_eV": 0.0}, "structure": {"origin_choice": 2, "cell": {"a": 4.132, "c": 8.394}, "sites": [["Ba", "2c", 0.25, 0.25, 0.3486], ["Hf", "2c", 0.25, 0.25, 0.9145], ["N", "2a", 0.75, 0.25, 0], ["N", "2c", 0.25, 0.25, 0.679]], "relaxed_in": "r²SCAN", "starting_structure": "a calculated one from the Materials Project"}, "ground_state": {"method": "r²SCAN", "program": "our DFT code", "energy_above_hull_meV_per_atom": 0, "magnetic_order": "none"}, "notes_on_the_results": {"notes": ["The supercell has 64 atoms, and its images lie 11.7 Å apart. In that cell, at one mean-value k-point, away from Γ, VASP relaxed three starting distortions with PBEsol, in which none bound the electron, and then the likeliest of them with r²SCAN. In r²SCAN, at that k-point, the undistorted cell's lowest empty orbital is 89% on Hf and 10% on N, counting only what lies within spheres about the atoms, which would miss much of it if it is s-like.", "No self-trapped electron was found. From the likeliest starting structure it spread too far to count as localised in both functionals, even when the forces that it exerts on the atoms were artificially increased. So the trapping energy is given as 0. A large polaron, wider than the cell, isn't ruled out."]}, "run_times": {"this_property": ["Our DFT code, r²SCAN single point (8 atoms, 64 k-points): 10 s on 4 vCPUs (Intel Xeon Platinum 8488C).", "Our DFT code, r²SCAN DFPT Γ-point phonons, permittivity and Born charges with their ground state (8 atoms, 100 k-points, further k-points of its own for the field's response): 25 s on 16 vCPUs (AMD EPYC)."]}}